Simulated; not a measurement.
{"step": "Al(CH3CH(CH2)CH3)3Cl* → Al(CH3CH(CH2)CH3)3* + Cl*", "abbreviations": {"CH3CH(CH2)CH3": "isobutyl, C4H9"}, "face": "NiAl(100)", "about": "Part of a network of reactions for the thermal atomic layer deposition of NiAl on itself. The slab was cut from the crystal at rev-vdW-DF2's lattice (a = 2.881 Å), and is 8.6 Å thick, with its lowest 57% of atoms held and Al outermost. In rev-vdW-DF2 its surface energy is 26% above that of the lowest face that was tried, (110), at chemical potentials midway between those of the film's equilibria with its two neighbouring solids. In rev-vdW-DF2's tests of this slab with Cl, CO and an adatom, a finer k-mesh than the energies' moved an energy of adsorption by up to 0.02 eV (1.4%), a wider cell (where the site was the same) by 0.007 eV (0.4%), and more held layers by 0.03 eV (1.9%), where the percentages are of those energies' mean size.", "method": "Plane-wave PAW DFT in our DFT code. rev-vdW-DF2 made the structures and vibrations, from starts that learned potentials proposed, and r²SCAN+rVV10, optB88-vdW and RPBE are single points on those structures. optB88-vdW is close kin to rev-vdW-DF2, so their agreement shows little, and RPBE has no dispersion, so it binds large fragments too weakly. A star marks what is adsorbed. Each fragment is alone in its cell on a clean face, where a film that grows is crowded and rough. Energies are electronic, with no zero-point energy unless they say so. The slab is Al72Ni54, with its lowest 72 atoms held, in a cell of 1.49 nm² by 30 Å, with a dipole correction. Its k-mesh is 2×2 shifted for structures and 3×3 shifted for energies, which are extrapolated from a Gaussian smearing of 0.2 eV. Each energy had a search for lower electronic states. rev-vdW-DF2's also tested for a magnet, and the other methods have spin only where it found one. Wavenumbers are with the slab held still, so by the reduced mass the stretch of a bond to one of its atoms is too low, by up to about half where that atom is much the lighter. Reactants and products are each at their lowest found, and apart, from runs that aren't among those timed here. For a metal complex that any cycle doses, a whole silane, H2, O2, O3 and N2O, that is only among the forms in which it lands from the gas. Atoms count as bonded within 1.22 times the sum of their covalent radii plus 0.1 Å, and hollows of different stacking aren't told apart.", "search": "The learned potential PET-MAD began 18 scans and 40 guesses with the bonds half made, and refined the lowest, which it also tried at 24 other places. Another learned potential climbed from 32 copies of the lowest tops. DFT tried 4 of the lowest paths, and a lower one may exist. Moves between sites and conformers are taken to be faster than the step. One calculator jumped between all these structures, which is the likely cause of any warning on its trajectory's energy.", "known_errors": ["Against 15 barriers of small molecules on Ru, Rh, Ir and NiAl, derived from measurements (three are those of functionals that match molecular beams, one of them RPBE), the mean absolute error was 0.41 eV (46% of the mean size) in rev-vdW-DF2, 0.50 (55%) in r²SCAN+rVV10, 0.35 (39%) in optB88-vdW and 0.16 (18%) in RPBE. On average rev-vdW-DF2 put the 7 from the gas 0.56 eV (77%) too low, the 5 splittings on the surface 0.29 eV (31%) too low and the 3 recombinations 0.28 eV (22%) too high. In rev-vdW-DF2, 29 differences between them of over 0.2 eV (0.87 on average) were 58% off, and 86% had the right sign. So rev-vdW-DF2 missed our pass mark (0.2 eV and 25%, with differences under 50% off and 85% right in sign). RPBE met it. Trends between faces are barely tested. No measured case had a halogen, a precursor or a large ligand, or was on Mo or a silicide.", "In all 26 whole reactions that were checked against tabulated enthalpies (of metal halides, carbonyls and RuO₄), all four methods put the way from the gaseous precursor to the film too far uphill, by a mean 1.6 to 1.9 eV a molecule (47% to 57% of the mean size). Their spread doesn't show this error, and how it's shared among the steps is unknown.", "A random 162 steps were searched again on PET-MAD alone, about three times as hard and from another seed. In rev-vdW-DF2 its top was over 0.1 eV lower (about 14% of a typical barrier) in 24, and that much higher in 11. Only 10 of the lower ones were converged saddles that lead to the products, and those were at most 0.5 eV lower.", "As a test of the program alone, VASP made r²SCAN+rVV10 single points on the same structures for 1099 steps of smaller fragments without spin. Its barriers differed from our DFT code's by a mean 0.004 eV (0.6% of their mean size), and by at most 0.03."], "outcome": "In DFT a rough band between a minimum of the reactants and one of the products showed no saddle above both, so the top is the highest minimum on it.", "top_above_the_reactants_eV": {"rev-vdW-DF2": 0.51, "r²SCAN+rVV10": 0.62, "optB88-vdW": 0.51, "RPBE": 0.21, "range": "0.41 eV, 89% of their mean size (0.11 eV without RPBE)"}, "reaction_energy_eV": {"rev-vdW-DF2": -0.32, "r²SCAN+rVV10": -0.31, "optB88-vdW": -0.28, "RPBE": -0.08, "range": "0.24 eV, 97% of their mean size (0.04 eV without RPBE)", "signs": "agree"}, "rates": {"about": "By transition-state theory, at kT/h over the highest in free energy of the top and the two sides, with no tunnelling, diffusion or count of equivalent paths. Where two fragments meet, a constant is per site, and is to be multiplied by both coverages. The adsorbate's atoms vibrate harmonically on a rigid slab, with imaginary modes and those under 50 cm⁻¹ raised to that, which understates the entropy of what is loosely bound.", "°C": [200, 300, 400], "forward": {"rev-vdW-DF2_zero_point_change_to_the_top_eV": 0.0, "rev-vdW-DF2_prefactor_over_the_top_at_300_°C_per_s": "1.7e+14", "log10_rate_constant_per_s": {"rev-vdW-DF2": [8.7, 9.7, 10.5], "r²SCAN+rVV10": [7.5, 8.8, 9.7], "optB88-vdW": [8.6, 9.7, 10.4], "RPBE": [11.9, 12.4, 12.7], "range": [4.4, 3.6, 3.0], "range_without_RPBE": [1.2, 0.9, 0.8]}}, "backward": {"rev-vdW-DF2_zero_point_change_to_the_top_eV": 0.04, "rev-vdW-DF2_prefactor_over_the_top_at_300_°C_per_s": "2.6e+14", "log10_rate_constant_per_s": {"rev-vdW-DF2": [5.0, 6.7, 7.9], "r²SCAN+rVV10": [4.0, 5.9, 7.2], "optB88-vdW": [5.5, 7.1, 8.2], "RPBE": [10.8, 11.5, 12.0], "range": [6.8, 5.6, 4.8], "range_without_RPBE": [1.5, 1.2, 1.0]}}}, "in_rev-vdW-DF2": {"apart": {"Al(CH3CH(CH2)CH3)3Cl*": "C to 1 Al; Cl to 1 Al", "Al(CH3CH(CH2)CH3)3*": "Al to 2 Al; C to 1 Al", "Cl*": "Cl to 2 Al"}, "along_the_path": {"before": {"eV_against_the_top_on_the_structures_mesh": -0.27, "parting_Al1–Cl41_Å": 2.49, "bonded": "C to 1 Al; Cl to 1 Al"}, "top": {"eV_against_the_top_on_the_structures_mesh": 0.0, "parting_Al1–Cl41_Å": 3.71, "bonded": "Cl to 1 Al"}, "after": {"eV_against_the_top_on_the_structures_mesh": 0.0, "parting_Al1–Cl41_Å": 3.71, "bonded": "Cl to 1 Al"}}, "at_the_top": {"bonds_to_the_slab_Å": {"Cl41–Al(s)": [2.21]}, "own_bonds_Å": {"Al1–C2": 1.99, "C2–C5": 1.54, "C5–C7": 1.53, "C5–C11": 1.53, "Al1–C15": 2.03, "C15–C18": 1.53, "C18–C20": 1.53, "C18–C24": 1.53, "Al1–C28": 1.98, "C28–C31": 1.54, "C31–C33": 1.53, "C31–C37": 1.53}, "bader_charge_e": -1.05, "bader_charges_e": {"Al1": 2.2, "C2": -0.69, "C5": 0.08, "C7": 0.01, "C11": 0.01, "C15": -0.71, "C18": 0.07, "C20": 0.02, "C24": 0.01, "C28": -0.69, "C31": 0.09, "C33": 0.02, "C37": 0.02, "Cl41": -0.86}, "work_function_eV": {"clean": 4.24, "with_it": 3.81}, "largest_move_of_a_slab_atom_Å": 0.13, "wavenumbers_cm-1": "20 31 41 43 47 53 56 62 66 68 73 79 89 93 103 114 131 166 195 224 240 243 249 257 270 273 276 310 342 362 366 371 383 404 446 481 542 586 628 639 683 769 789 791 798 872 890 891 897 930 941 942 944 945 948 972 990 1002 1018 1050 1099 1143 1152 1158 1161 1163 1167 1188 1189 1257 1268 1274 1280 1294 1321 1344 1349 1349 1358 1362 1366 1376 1387 1391 1420 1422 1430 1433 1433 1441 1442 1443 1445 1448 1452 1457 2536 2691 2743 2871 2878 2879 2899 2901 2907 2909 2911 2918 2924 2933 2945 2960 2966 2970 2971 2980 2984 2985 2995 2996 2997 2999 3000", "structure_Å": "Al1 0.00 0.00 4.10; C2 1.81 -0.80 4.22; H3 1.75 -1.84 3.85; H4 2.06 -0.87 5.29; C5 2.99 -0.10 3.50; H6 2.81 -0.20 2.40; C7 3.06 1.39 3.81; H8 3.91 1.87 3.30; H9 3.18 1.56 4.90; H10 2.14 1.92 3.50; C11 4.33 -0.78 3.80; H12 5.15 -0.32 3.23; H13 4.29 -1.85 3.54; H14 4.57 -0.70 4.87; C15 -1.17 -0.78 2.63; H16 -1.61 0.11 2.15; H17 -0.37 -1.26 2.01; C18 -2.23 -1.80 3.05; H19 -2.67 -2.26 2.11; C20 -3.40 -1.15 3.78; H21 -3.83 -0.33 3.19; H22 -3.08 -0.74 4.75; H23 -4.20 -1.89 3.97; C24 -1.62 -2.97 3.83; H25 -2.38 -3.74 4.04; H26 -0.80 -3.44 3.27; H27 -1.22 -2.62 4.80; C28 -0.81 1.27 5.38; H29 -1.89 1.29 5.17; H30 -0.45 2.28 5.11; C31 -0.56 1.03 6.89; H32 -1.24 1.70 7.45; C33 -0.91 -0.40 7.29; H34 -0.24 -1.12 6.79; H35 -0.80 -0.56 8.37; H36 -1.95 -0.66 7.02; C37 0.87 1.38 7.30; H38 1.60 0.73 6.79; H39 1.11 2.42 7.03; H40 1.01 1.27 8.38; Cl41 -1.01 3.10 2.33; Al(s) -1.08 3.25 0.13"}}, "notes": ["Whatever has over nine atoms other than H is in a wider cell than the rest. Each energy is taken against its own cell's clean slab."], "run_times": ["a search for a fragment's poses with the learned potential PET-MAD (167 atoms): 2,449 s on 16 vCPUs (Intel Xeon).", "a search for a step's saddles with the learned potential PET-MAD (167 atoms): 4,112 s on 16 vCPUs (Intel Xeon).", "rev-vdW-DF2 search for a saddle and its ends in our DFT code, with the learned potential PET-MAD choosing the steps, 2 runs (167 atoms): 1,321 to 4,665 s each on 16 vCPUs (AMD EPYC).", "rev-vdW-DF2 relaxation of a slab in our DFT code (126 atoms): 69 s on 16 vCPUs (Intel Xeon).", "rev-vdW-DF2 single point on a slab in our DFT code, with a search for lower electronic states, 3 runs (126 to 167 atoms): 56 to 2,193 s each on 16 vCPUs (Intel Xeon).", "r²SCAN+rVV10 single point on a slab in our DFT code, with a search for lower electronic states, 2 runs (126 to 167 atoms): 351 to 494 s each on 16 vCPUs (AMD EPYC, Intel Xeon).", "optB88-vdW single point on a slab in our DFT code, with a search for lower electronic states, 2 runs (126 to 167 atoms): 236 to 435 s each on 16 vCPUs (Intel Xeon).", "RPBE single point on a slab in our DFT code, with a search for lower electronic states, 2 runs (126 to 167 atoms): 76 to 116 s each on 16 vCPUs (AMD EPYC, Intel Xeon).", "searches for saddles and their ends with a learned potential, and not DFT (167 atoms): 17 s on one shared H100.", "rev-vdW-DF2 force constants of an adsorbate by finite differences in our DFT code, 7 runs (167 atoms): 802 to 2,059 s each on 16 vCPUs (AMD EPYC, Intel Xeon)."]}